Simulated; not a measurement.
{"material": "Cmcm BaPd(010) on Pm-3n Mo₃Ga(100)", "family": "joints between two conductors", "design": {"substrate": "Mo3Ga", "film": "BaPd", "fit": 1}, "method": "One abrupt interface between two stoichiometric slabs in vacuum, at 0 K, with the film strained to the substrate. Indices are on the axes of each space group's standard setting. Each crystal was relaxed beforehand in r²SCAN+rVV10 in VASP. The learned potential PET-MAD ranked its faces and endings, and with D3 chose the arrangement, and but for magnetic metals and some other magnets set the film's thinning and inner displacements and each slab's far face, which DFT holds as they are. r²SCAN+rVV10 in our DFT code (PAW, 480 eV, dipole correction) relaxed up to 6 Å on each side of the interface, and the same atoms of each slab alone, for up to three pairs of endings. The values are those of the pair with the highest work of separation less the cost of its two cuts, which is the potential's less what the bare slabs gain in DFT.", "check_against_measurements": {"summary": "The works were compared with published values for 30 pairs. The 6 pairs of solid elements, whose values rest on estimated surface energies, were 0.27 J/m² off (root mean square), but the 24 of a metal on a carbide, nitride or boride, mostly measured as liquid drops and then raised by 28% (the median by which the solid metals' calculated surface energies exceed their liquids' measured surface tensions), were 1.3 J/m² too high on average, and their differences hardly beat predicting none (1.15 against 1.26 J/m²). The work functions of 41 faces, nearly all of elements, were 0.31 eV off, and 0.11 eV too low on average. Works between other compounds, and the distance, are unchecked. About a fifth of the library was added after this comparison: most of its magnets, ordered alloys and semimetals, every crystal of over 24 atoms, and those with Pr, Nd or a noble gas.", "properties": {"work of separation": {"bar": "missed, with an error in a change of 1.18 J/m², against a bar of 0.45 and 1.44 for predicting no change", "least_change_taken_as_resolved": "1.45 J/m²"}, "contact potential": {"bar": "missed, with an error in a change of 0.41 eV, against a bar of 0.30 and 0.82 for predicting no change", "least_change_taken_as_resolved": "0.45 eV"}}}, "warnings": ["Nothing tests how far the two crystals would react in time, or whether this interface could be grown. Other faces, endings or oxygen contents can give very different values."], "substrate": {"formula": "Mo3Ga", "space_group": "Pm-3n", "lattice_lengths_A": [4.935, 4.935, 4.935], "face": "(100)", "cells_in_the_ending": 1, "outer_planes_before_relaxing": "Mo, Mo₂Ga at 1.2 Å, Mo at 2.5 Å", "on_the_relaxed_bare_face": "each element's outermost atom lies at a depth of 0.0 Å for Mo and 0.9 Å for Ga", "bare_work_function_eV": 4.16}, "film": {"formula": "BaPd", "space_group": "Cmcm", "lattice_lengths_A": [4.395, 11.812, 4.611], "face": "(010)", "cells_in_the_ending": 1, "outer_planes_before_relaxing": "Ba, Pd at 0.8 Å, Pd at 2.5 Å", "on_the_relaxed_bare_face": "each element's outermost atom lies at a depth of 0.0 Å for Ba and 1.0 Å for Pd", "note": "The lattice lengths are the unstrained crystal's, and the bare levels the strained film's.", "bare_work_function_eV": 2.14}, "fit": "5 cells of BaPd(010) on 4 of Mo₃Ga(100), with [201] along [010], in 97.4 Å² and 120 atoms; the film is strained by +0.4% and −4.3% in the plane and +3.1% along its normal", "values": {"work_of_separation_J_per_m2": 1.61, "shortest_distance_across_A": 2.72, "contact_potential_eV": -2.03}, "standard_errors": {"work_of_separation_J_per_m2": 0.02, "contact_potential_eV": 0.29, "shortest_distance_across_A": 0.02}, "definitions": {"work_of_separation_J_per_m2": "The energy to part the interface into two relaxed slabs, with the film still strained.", "shortest_distance_across_A": "The shortest distance between an atom of the substrate and one of the film.", "contact_potential_eV": "The film's work function less the substrate's, on the bare faces that join.", "standard_errors": "Rough allowances for tied endings, a field in a slab, charge in r²SCAN's bands or a semimetal's gap on the k-mesh. They aren't statistical, and leave out the method's own error."}, "search": ["the learned potential PET-MAD, with D3's dispersion, relaxed 32 placings of 2 pairs of endings, and has a work of separation of 1.76 J/m² for this one", "Mo₃Ga ends, before relaxing and in one cell of its face, in Mo, Mo₂Ga at 1.2 Å, Mo at 2.5 Å", "BaPd ends, before relaxing and in one cell of its face, in Ba, Pd at 0.8 Å, Pd at 2.5 Å"], "other_endings": ["in the same DFT with Mo₃Ga ending in Mo₂Ga, Mo at 1.2 Å, Mo₂Ga at 2.5 Å, which ranks 0.02 J/m² behind: contact potential −2.61 eV and work of separation 1.58 J/m², with a bare work function of 4.74 eV for Mo₃Ga and Pd–Mo nearest across (its joined cell's furthest atom, of Pd, moved 1.58 Å; less sure, for a rearranged joined cell and a slab that may have changed form)", "another pair of endings ties with the first, in this ranking or in the potential's alone, so its values could have come first"], "bonding": "shortest distance across 2.72 Å (Pd–Mo, the film's atom first); contacts within 1.17 times their covalent radii and 0.7 Å of both atoms' shortest: Pd–Mo 4.1 per nm² at 2.72–2.81 Å, Ba–Mo 8.2 per nm² at 3.01–3.55 Å, Ba–Ga 5.1 per nm² at 3.28–3.87 Å", "structure": {"cell_A": [[9.87, 0.0, 0.0], [0.0, 9.87, 0.0], [0.0, 0.0, 35.84]], "symbols": "Mo Mo Ga Mo Mo Mo Ga Mo Mo Mo Ga Mo Mo Mo Ga Mo Mo Mo Ga Mo Mo Mo Ga Mo Mo Mo Ga Mo Mo Mo Ga Mo Mo Mo Ga Mo Mo Mo Ga Mo Mo Mo Ga Mo Mo Mo Ga Mo Mo Mo Ga Mo Mo Mo Ga Mo Mo Mo Ga Mo Mo Mo Ga Mo Mo Mo Ga Mo Mo Mo Ga Mo Mo Mo Ga Mo Mo Mo Ga Mo Ba Pd Pd Ba Ba Pd Pd Ba Ba Pd Pd Ba Ba Pd Pd Ba Ba Pd Pd Ba Ba Pd Pd Ba Ba Pd Pd Ba Ba Pd Pd Ba Ba Pd Pd Ba Ba Pd Pd Ba", "substrate_atoms": 80, "positions_from_the_learned_potential_A": [[1.23, 9.87, 7.03], [3.71, 0.0, 7.03], [2.46, 2.47, 6.68], [9.87, 2.46, 7.89], [2.47, 1.24, 9.22], [2.47, 3.69, 9.22], [0.0, 9.87, 9.32], [9.87, 2.47, 10.43], [1.23, 0.0, 11.68], [3.7, 0.0, 11.68], [2.47, 2.47, 11.68], [9.87, 2.46, 12.9], [2.44, 1.24, 14.15], [2.49, 3.69, 14.14], [0.01, 9.85, 14.11], [9.83, 2.46, 15.4], [1.24, 9.85, 16.53], [3.7, 9.87, 16.51], [2.4, 2.44, 16.68], [9.62, 2.06, 17.78], [1.23, 4.93, 7.03], [3.71, 4.94, 7.03], [2.46, 7.4, 6.68], [9.87, 7.4, 7.89], [2.47, 6.18, 9.22], [2.47, 8.63, 9.22], [0.0, 4.93, 9.32], [9.87, 7.4, 10.43], [1.23, 4.94, 11.68], [3.7, 4.94, 11.68], [2.47, 7.4, 11.68], [0.0, 7.4, 12.92], [2.45, 6.18, 14.13], [2.49, 8.63, 14.15], [0.01, 4.92, 14.09], [0.04, 7.39, 15.44], [1.24, 4.93, 16.49], [3.7, 4.96, 16.51], [2.53, 7.43, 16.65], [0.16, 6.7, 17.82], [6.16, 9.87, 7.03], [8.64, 0.0, 7.03], [7.4, 2.47, 6.68], [4.93, 2.46, 7.89], [7.4, 1.24, 9.22], [7.4, 3.69, 9.22], [4.94, 9.87, 9.32], [4.93, 2.47, 10.43], [6.17, 0.0, 11.68], [8.64, 0.0, 11.68], [7.4, 2.47, 11.68], [4.93, 2.47, 12.92], [7.42, 1.24, 14.15], [7.38, 3.69, 14.13], [4.93, 0.02, 14.11], [4.89, 2.47, 15.45], [6.16, 9.76, 16.49], [8.64, 0.1, 16.49], [7.25, 2.49, 16.77], [4.76, 3.21, 17.83], [6.16, 4.93, 7.03], [8.64, 4.94, 7.03], [7.4, 7.4, 6.68], [4.93, 7.4, 7.89], [7.4, 6.18, 9.22], [7.4, 8.63, 9.22], [4.94, 4.93, 9.32], [4.93, 7.4, 10.43], [6.17, 4.94, 11.68], [8.64, 4.94, 11.68], [7.4, 7.4, 11.68], [4.94, 7.41, 12.89], [7.43, 6.18, 14.13], [7.39, 8.62, 14.14], [4.92, 4.94, 14.09], [4.98, 7.41, 15.39], [6.19, 4.98, 16.43], [8.62, 4.88, 16.45], [7.54, 7.38, 16.75], [5.15, 7.77, 17.77], [6.3, 7.96, 29.16], [3.34, 6.98, 28.19], [4.33, 8.95, 26.58], [5.31, 5.99, 25.75], [4.36, 8.92, 23.13], [5.25, 5.94, 22.24], [6.03, 7.85, 20.39], [7.33, 4.98, 19.65], [4.33, 4.01, 29.16], [1.36, 3.03, 28.19], [2.36, 5.0, 26.58], [3.34, 2.04, 25.75], [2.37, 5.0, 23.17], [3.5, 2.2, 22.34], [4.52, 3.95, 20.44], [5.49, 0.9, 19.79], [2.35, 0.07, 29.16], [9.26, 8.95, 28.19], [0.38, 1.05, 26.58], [1.36, 7.96, 25.75], [0.35, 1.1, 23.09], [1.22, 7.83, 22.41], [2.34, 0.08, 21.15], [3.06, 6.99, 19.87], [0.38, 5.99, 29.16], [7.28, 5.0, 28.19], [8.28, 6.97, 26.58], [9.26, 4.01, 25.75], [8.19, 6.96, 23.06], [9.31, 4.05, 22.24], [0.25, 6.09, 20.49], [1.68, 3.24, 19.83], [8.27, 2.04, 29.16], [5.31, 1.05, 28.19], [6.3, 3.03, 26.58], [7.29, 0.06, 25.75], [6.39, 3.04, 23.04], [7.29, 0.06, 22.29], [8.62, 2.1, 20.35], [9.05, 9.02, 19.77]], "relaxed_positions_A": [[1.23, 9.87, 7.03], [3.71, 0.0, 7.03], [2.46, 2.47, 6.68], [9.87, 2.46, 7.89], [2.47, 1.24, 9.22], [2.47, 3.69, 9.22], [0.0, 9.87, 9.32], [9.87, 2.47, 10.43], [1.23, 0.0, 11.68], [3.7, 0.0, 11.68], [2.47, 2.47, 11.68], [9.87, 2.45, 12.92], [2.45, 1.24, 14.18], [2.47, 3.69, 14.15], [0.01, 9.84, 14.13], [9.84, 2.43, 15.39], [1.23, 9.88, 16.58], [3.7, 9.86, 16.57], [2.42, 2.44, 16.7], [9.65, 2.09, 17.78], [1.23, 4.93, 7.03], [3.71, 4.94, 7.03], [2.46, 7.4, 6.68], [9.87, 7.4, 7.89], [2.47, 6.18, 9.22], [2.47, 8.63, 9.22], [0.0, 4.93, 9.32], [9.87, 7.4, 10.43], [1.23, 4.94, 11.68], [3.7, 4.94, 11.68], [2.47, 7.4, 11.68], [0.0, 7.39, 12.94], [2.46, 6.18, 14.15], [2.48, 8.63, 14.17], [0.0, 4.91, 14.11], [0.02, 7.36, 15.42], [1.22, 4.92, 16.53], [3.71, 4.96, 16.53], [2.5, 7.43, 16.69], [0.11, 6.69, 17.85], [6.16, 9.87, 7.03], [8.64, 0.0, 7.03], [7.4, 2.47, 6.68], [4.93, 2.46, 7.89], [7.4, 1.24, 9.22], [7.4, 3.69, 9.22], [4.94, 9.87, 9.32], [4.93, 2.47, 10.43], [6.17, 0.0, 11.68], [8.64, 0.0, 11.68], [7.4, 2.47, 11.68], [4.93, 2.48, 12.94], [7.41, 1.25, 14.16], [7.38, 3.69, 14.15], [4.92, 0.03, 14.12], [4.91, 2.51, 15.42], [6.18, 9.82, 16.49], [8.62, 0.06, 16.49], [7.28, 2.49, 16.78], [4.8, 3.21, 17.86], [6.16, 4.93, 7.03], [8.64, 4.94, 7.03], [7.4, 7.4, 6.68], [4.93, 7.4, 7.89], [7.4, 6.18, 9.22], [7.4, 8.63, 9.22], [4.94, 4.93, 9.32], [4.93, 7.4, 10.43], [6.17, 4.94, 11.68], [8.64, 4.94, 11.68], [7.4, 7.4, 11.68], [4.94, 7.42, 12.92], [7.42, 6.18, 14.15], [7.39, 8.62, 14.15], [4.93, 4.96, 14.11], [4.96, 7.44, 15.38], [6.17, 4.97, 16.47], [8.63, 4.9, 16.48], [7.51, 7.39, 16.76], [5.14, 7.78, 17.78], [6.33, 7.95, 29.23], [3.37, 6.97, 28.26], [4.36, 8.94, 26.65], [5.34, 5.98, 25.82], [4.36, 8.91, 23.16], [5.29, 5.91, 22.3], [6.02, 7.84, 20.43], [7.35, 4.97, 19.75], [4.35, 4.0, 29.23], [1.39, 3.02, 28.26], [2.39, 4.99, 26.65], [3.37, 2.03, 25.82], [2.38, 4.99, 23.25], [3.5, 2.15, 22.37], [4.55, 3.91, 20.47], [5.51, 0.91, 19.84], [2.38, 0.06, 29.23], [9.29, 8.94, 28.26], [0.41, 1.04, 26.65], [1.39, 7.95, 25.82], [0.4, 1.07, 23.14], [1.28, 7.85, 22.38], [2.37, 0.08, 21.0], [3.12, 6.89, 19.86], [0.41, 5.98, 29.23], [7.31, 4.99, 28.26], [8.31, 6.97, 26.65], [9.29, 4.0, 25.82], [8.22, 6.96, 23.12], [9.35, 4.05, 22.29], [0.28, 6.07, 20.5], [1.69, 3.16, 19.86], [8.3, 2.03, 29.23], [5.34, 1.04, 28.26], [6.33, 3.02, 26.65], [7.32, 0.06, 25.82], [6.43, 3.01, 23.11], [7.32, 0.05, 22.32], [8.66, 2.09, 20.41], [9.1, 9.01, 19.83]], "largest_force_eV_per_A": 0.053}, "run_times": ["structure search with the learned potential PET-MAD and D3 (120 atoms): 229 s on 16 vCPUs (Intel Xeon).", "r²SCAN+rVV10 relaxation of a slab in our DFT code, 2 runs (40 to 120 atoms): 117 to 2,195 s each on 16 vCPUs (Intel Xeon).", "r²SCAN+rVV10 single point of a slab in our DFT code, 2 runs (40 to 120 atoms): 317 to 2,166 s each on 16 vCPUs (AMD EPYC, Intel Xeon).", "r²SCAN+rVV10 relaxation of a slab in our DFT code, 3 runs (80 to 120 atoms): 174 to 703 s each on 16 vCPUs (Intel Xeon).", "r²SCAN+rVV10 single point of a slab in our DFT code, 2 runs (80 atoms): 149 to 157 s each on 16 vCPUs (Intel Xeon).", "r²SCAN+rVV10 single point of a slab in our DFT code (120 atoms): 217 s on 60 vCPUs (Intel Xeon)."]}